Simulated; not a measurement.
{"fragment": "N(CH3)2", "formula": "C2H6N", "covered_by": "C*, 12 in the cell, or 8.8 a nm²", "face": "γ-TiAl(110)", "about": "Part of a network of reactions for the thermal atomic layer deposition of TiAl on itself. The slab was cut from the crystal at rev-vdW-DF2's lattice (a = 2.808, c = 4.064 Å), and is 8.4 Å thick, with its lowest 57% of atoms held and Al outermost. Its indices are those of the usual four-atom cell, whose a is √2 times that one. In rev-vdW-DF2 it had the lowest surface energy, by only 1 to 3%, of 8 endings of 5 low-index faces that aren't polar, each in its smallest cell, at chemical potentials midway between those of the film's equilibria with its two neighbouring solids. In rev-vdW-DF2's tests of this slab with Cl, CO and an adatom, a finer k-mesh than the energies' moved an energy of adsorption by up to 0.02 eV (1.3%), a wider cell (where the site was the same) by 0.02 eV (1.4%), and more held layers by 0.09 eV (6.0%), where the percentages are of those energies' mean size. The film is taken to be this form of the crystal, though it may grow in another, or be amorphous. The clean slab has no moment in rev-vdW-DF2, but r²SCAN+rVV10 has a magnetic state that is 5 meV an atom lower, which isn't used.", "method": "Plane-wave PAW DFT in our DFT code. rev-vdW-DF2 made the structures and vibrations, from starts that learned potentials proposed, and r²SCAN+rVV10, optB88-vdW and RPBE are single points on those structures. optB88-vdW is close kin to rev-vdW-DF2, so their agreement shows little. RPBE has no dispersion, so it binds large fragments too weakly, to the slab and to each other. A star marks what is adsorbed. Energies are electronic, with no zero-point energy unless they say so. PET-MAD ran with D3 dispersion. The slab is Al48Ti36, with its lowest 48 atoms held, in a cell of 1.37 nm² by 25 Å, with a dipole correction. Its k-mesh is 2×2 shifted for structures and 3×3 for energies, which are extrapolated from a Gaussian smearing of 0.2 eV. Each energy had a search for lower electronic states. rev-vdW-DF2's also tested for a magnet, and the other methods have spin only where it found one. In a bond or a structure the slab's atoms are marked (s) and the layer's (l), and z is from the slab's highest atom under the layer alone. Atoms count as bonded within 1.22 times the sum of their covalent radii plus 0.1 Å, and hollows of different stacking aren't told apart. Wavenumbers are with the slab held still, so by the reduced mass the stretch of a bond to one of its atoms is too low, by up to about half where that atom is much the lighter. The layer is held still too, so the stretch of a heavy atom's bond to one of its light atoms can be several times too low. The layer's copies are spectators, and whatever the equation names is added to them. Every structure has that same count, which stay whole on the slab but are arranged anew, and its energy is taken against the layer alone, as its own search arranged it, which needn't be the lowest way. What is added can squeeze the spectators into the rest of a small cell, which can cost more than on a wide face at this coverage. Only a metal atom that is added, bare or in a complex, may bond to spectators, and not if one of its ligands is their like. Any other bond to one counts as another species, and so as another step. Whether such a layer would form, or last at a process's temperature, isn't tested here.", "the_layer_alone_in_rev-vdW-DF2": {"copies_by_their_bonds": {"C to 2 Al and 4 Ti": 3, "C to 3 Al and 2 Ti": 2, "C to 2 Al and 2 Ti": 2, "C to 4 Al and 2 Ti": 2, "C to 3 Al and 1 Ti": 1, "C to 4 Al and 1 Ti": 1, "C to 3 Al and 4 Ti": 1}, "copies_under_a_slab_atom": 6, "it_rebuilds_the_face": "It moves atoms of the slab by up to about 1.4 Å."}, "known_errors": ["Against 9 binding energies of H, O and small molecules on Ru, Rh and Ir, derived from measurements, the mean absolute error was 0.33 eV (29% of the mean size) in rev-vdW-DF2, 0.49 (43%) in r²SCAN+rVV10, 0.33 (29%) in optB88-vdW and 0.29 (25%) in RPBE. In rev-vdW-DF2, all of them were too strong. RPBE's error is mostly that of NH₃ and two alkanes, which it binds too weakly or not at all. In rev-vdW-DF2, 7 differences between them of over 0.2 eV (0.61 on average) were 25% off, and 100% had the right sign. So rev-vdW-DF2 missed our pass mark (0.2 eV and 25%, with differences under 50% off and 85% right in sign). Trends between faces are barely tested. No measured case had a halogen, a precursor or a large ligand, or was on Mo or a compound.", "That check is of clean faces. Among spectators only two values were checked, water's binding among O on Ru and CO's barrier to burning among O on Rh (with 0.44 of a layer, against the measured 0.5), and the mean absolute error was 0.18 eV (20% of the mean size) in rev-vdW-DF2, 0.33 (37%) in r²SCAN+rVV10, 0.18 (21%) in optB88-vdW and 0.27 (30%) in RPBE. These are too few for a pass.", "A lower arrangement may exist. A fragment that is no step's reactant has seldom had such a start.", "Of 161 random states and tops on covered faces, a search twice as long from another seed found one lower by over 0.1 eV for 29 (18%), by 1.12 eV at most, and only a higher one for 25. It found one for 1 of the 2 that had none.", "In 14 random cases with no spin in the narrower cells, VASP's r²SCAN+rVV10 gave the saddles' heights over their two ends within 0.008 eV of this program's on average (1.0% of their mean size), and 0.04 eV at worst."], "search": "The learned potential PET-MAD relaxed 124 starts, and then 96 changes to the lowest. Some were set aside, as two spectators came within bonding distance (14 starts); one of the slab's atoms left its site (5 starts); it bonded to a spectator (2 starts); it broke up (2 starts). Another learned potential relaxed the lowest again. DFT relaxed 4 of the proposed structures.", "reaction": "2 CH4(g) + NH3(g) → N(CH3)2* + 2.5 H2(g)", "its_energy_eV": {"covered": {"r²SCAN+rVV10": 0.0, "optB88-vdW": -0.17, "RPBE": 1.08, "signs": "differ, but only by RPBE's"}, "clean": {"rev-vdW-DF2": 0.91, "r²SCAN+rVV10": 1.16, "optB88-vdW": 0.82, "RPBE": 1.96}}, "rise_from_the_clean_face_eV": {"r²SCAN+rVV10": -1.16, "optB88-vdW": -0.98, "RPBE": -0.89, "signs": "agree"}, "in_rev-vdW-DF2": {"bonded": "N to 2 Al", "bonded_on_the_clean_face": "N to 2 Al", "bonds_to_the_slab_Å": {"N5–Al(s)": [1.97, 1.98]}, "own_bonds_Å": {"C1–H2": 1.1, "C1–H3": 1.1, "C1–H4": 1.1, "C1–N5": 1.48, "N5–C6": 1.49, "C6–H7": 1.1, "C6–H8": 1.1, "C6–H9": 1.1}, "bader_charge_e": "not given, as its basins were doubtful", "work_function_eV": {"the_layer_alone": 4.3, "with_it": 3.72}, "wavenumbers_cm-1": "82 150 160 227 242 246 255 452 468 891 1017 1082 1094 1146 1209 1389 1412 1419 1433 1439 1455 2906 2910 2964 2969 2996 2998", "to_the_nearest_spectators_Å": ["N5–C(l) 2.96", "N5–C(l) 3.33", "N5–C(l) 3.55"], "structure_Å": "C1 0.00 0.00 1.75; H2 0.30 -0.66 2.59; H3 -0.22 1.00 2.16; H4 0.85 0.08 1.05; N5 -1.19 -0.56 1.06; C6 -2.31 -0.69 2.02; H7 -2.02 -1.35 2.86; H8 -2.58 0.30 2.43; H9 -3.19 -1.12 1.52; Al(s) -0.83 -2.25 0.10; Al(s) -1.68 0.39 -0.60; C(l) -1.48 -1.21 -1.82; C(l) -0.28 1.71 -1.22; C(l) 0.97 -2.86 -0.57"}, "doubts": ["Some of these results are doubtful; see the notes after them."], "notes_on_the_results": {"doubts": ["N(CH3)2*, with the layer, moves an atom of the slab by about 1.77 Å, so it doesn't simply lie on the face as that was cut.", "In rev-vdW-DF2 1 of 4 starts of N(CH3)2* didn't stay as they were. The lowest of those moved an atom of the surface by 2.1 Å, 0.11 eV above the given state.", "The layer itself may not last. In rev-vdW-DF2 a structure of it in which one of the slab's atoms left its site lay 0.56 eV lower, and was set aside."]}, "run_times": ["a search for a fragment's layers with the learned potential PET-MAD (102 atoms): 3,092 s on 16 vCPUs (AMD EPYC).", "anneals by molecular dynamics, and relaxations with a learned potential, and not DFT (96 atoms): 104 s on one shared H100.", "relaxations with a learned potential, and not DFT, 2 runs (96 to 105 atoms): 2 s each on one shared H100.", "rev-vdW-DF2 relaxation of a slab in our DFT code, 9 runs (96 to 105 atoms): 68 to 443 s each on 16 vCPUs (AMD EPYC, Intel Xeon).", "rev-vdW-DF2 single point on a slab in our DFT code, with a search for lower electronic states, 6 runs (96 to 105 atoms): 29 to 664 s each on 16 vCPUs (AMD EPYC, Intel Xeon).", "a search for a fragment's poses with the learned potential PET-MAD (93 atoms): 664 s on 16 vCPUs (AMD EPYC).", "a search for a fragment's poses among spectators with the learned potential PET-MAD (105 atoms): 974 s on 16 vCPUs (Intel Xeon).", "r²SCAN+rVV10 single point on a slab in our DFT code, with a search for lower electronic states, 3 runs (96 to 105 atoms): 149 to 314 s each on 16 vCPUs (AMD EPYC, Intel Xeon).", "optB88-vdW single point on a slab in our DFT code, with a search for lower electronic states, 3 runs (96 to 105 atoms): 54 to 174 s each on 16 vCPUs (AMD EPYC, Intel Xeon).", "RPBE single point on a slab in our DFT code, with a search for lower electronic states, 3 runs (96 to 105 atoms): 49 to 72 s each on 16 vCPUs (AMD EPYC, Intel Xeon).", "rev-vdW-DF2 force constants of an adsorbate by finite differences in our DFT code, 2 runs (105 atoms): 607 s each on 16 vCPUs (AMD EPYC, Intel Xeon)."]}